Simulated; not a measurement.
{"formula": "GaBi", "space_group": "P2_1/m", "property": "band gap", "method": {"name": "HSE06, without phonons or spin–orbit coupling, but for the values that name the coupling", "program": "dft", "known_error": "In our tests HSE06 closed several narrow gaps, of up to 0.3 eV, and an optical one of 0.75 eV. A zero can also be false where the real crystal has a lower symmetry."}, "caution": "The crystal's structure or ground state is in some doubt; see the notes after the results.", "structure": {"cell": {"a": 3.208, "b": 3.334, "c": 9.864, "beta": 99.19}, "sites": [["Ga", "2e", 0.2121, 0.25, 0.4233], ["Bi", "2e", 0.9136, 0.25, 0.8332]], "relaxed_in": "r²SCAN+rVV10", "starting_structure": "a calculated one from the Alexandria database"}, "values": {"band_gap_eV": 0.0, "band_gap_with_spin_orbit_eV": 0.0}, "ground_state": {"method": "r²SCAN+rVV10", "program": "dft", "energy_above_hull_meV_per_atom": 126, "band_gap_eV": 0.0, "band_gap_with_spin_orbit_eV": 0.0, "magnetic_order": "none"}, "notes_on_the_results": {"notes": ["When HSE06 is made self-consistent with spin–orbit coupling, there is still no gap.", "The remaining notes are on the crystal's structure and ground state.", "The crystal's structure is within 0.1 Å of space group Cmcm.", "Another structure of this formula, one from the Materials Project in space group F-43m, lies 121 meV per atom below the crystal."]}, "run_times": {"this_property": ["HSE06 single point with band energies (4 atoms, 140 k-points, bands at 8 k-points): 16 s on 16 vCPUs (AMD EPYC).", "r²SCAN+SOC single point with band energies (4 atoms, 270 k-points, with a search for the band edges over many further k-points): 8 s on 16 vCPUs (AMD EPYC).", "HSE06+SOC single point with band energies (4 atoms, 140 k-points, bands at 3 k-points): 78 s on 16 vCPUs (AMD EPYC).", "r²SCAN single point (4 atoms, 100 k-points): 3 s on 4 vCPUs (AMD EPYC).", "r²SCAN single point (4 atoms, 2,080 k-points): 13 s on 16 vCPUs (AMD EPYC).", "r²SCAN single point with band energies (4 atoms, 432 k-points, bands at 603 k-points): 8 s on 16 vCPUs (AMD EPYC).", "Together these used 33 vCPU-minutes."]}}